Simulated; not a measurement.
{"formula": "Gd3MnGaS7", "space_group": "P6_3", "property": "band gap and magnetic moments under pressure", "method": {"name": "r²SCAN, from cells of slightly less and more volume with the shape and atoms relaxed, at 0 K", "program": "dft", "known_error": "In our tests of r²SCAN on nine mostly stiff crystals without moments, the gap's dE/d ln V was on average 1.0 eV from the measured one and its dE/dP 7 meV per GPa, though a soft crystal's error per GPa can be many times that, and those tests say nothing of a magnet's slopes."}, "notes": ["The remaining notes are on the crystal's structure and ground state.", "r²SCAN can choose the wrong magnetic order, or give one to a crystal that really has none."], "caution": "Some of these results are doubtful; see the notes after them.", "structure": {"cell": {"a": 9.771, "c": 6.157}, "sites": [["Gd", "6c", 0.1519, 0.3787, 0], ["Mn", "2a", 0, 0, 0.3163], ["Ga", "2b", "1/3", "2/3", 0.4237], ["S", "2b", "1/3", "2/3", 0.7886], ["S", "6c", 0.0917, 0.5718, 0.2677], ["S", "6c", 0.1022, 0.2407, 0.5816]], "relaxed_in": "r²SCAN", "starting_structure": "a calculated one from the Materials Project"}, "values": {"gap_slope_with_pressure_meV_per_GPa": -14.8, "gap_slope_with_log_volume_eV": 0.92, "least_direct_gap_slope_with_log_volume_eV": 0.81, "log_moment_slope_with_log_volume": 0.04, "hydrostatic_bulk_modulus_GPa": 62.1}, "ground_state": {"method": "r²SCAN", "program": "dft", "energy_above_hull_meV_per_atom": 1, "band_gap_eV": 1.75, "magnetic_order": "antiferromagnetic"}, "notes_on_the_results": {"notes": ["With 2% less and more volume (steps of 0.02 in ln V), and the shape and atoms relaxed, in the same magnetic order, the pressure changes by +1.30 and −1.18 GPa, which is a bulk modulus of 62.1 GPa. Each 1% of volume changes a by 0.32% and c by 0.35%.", "The r²SCAN gap changes by −21 meV when squeezed and by +16 meV when stretched, so dE/d ln V is 0.92 eV and dE/dP is −14.8 meV per GPa.", "The least direct gap changes by −19 meV when squeezed and by +14 meV when stretched, so its dE/d ln V is 0.81 eV and its dE/dP is −13.1 meV per GPa.", "The integral of the spin density's size, which is 2.17 μB per atom, changes by −0.09% when squeezed and by +0.08% when stretched, so d ln m/d ln V is 0.04.", "A slope of under 1 eV in the volume is within the method's error, so even its sign is unsure.", "The remaining notes are on the crystal's structure and ground state.", "Without a U, the gap in r²SCAN of a compound with moments on an open d shell can be several times too narrow."]}, "run_times": {"this_property": ["r²SCAN relaxation in a fixed cell, 7 runs (48 atoms, 40 k-points, spin-polarised): from 77 s (3 steps) to 6.9 min (4 steps) on 16 vCPUs, summing to 24 min.", "r²SCAN single point with band energies, 3 runs (48 atoms, 40 k-points, bands at 43 k-points, spin-polarised): 2.0 to 8.3 min each on 16 vCPUs, summing to 14 min.", "Together these used 10 vCPU-hours."]}}